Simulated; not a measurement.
{"formula": "Tl2HgUBr6", "space_group": "P1", "property": "Bader charges", "method": {"name": "r²SCAN+U (U = 1 eV on uranium), with Bader's analysis of the density", "program": "our DFT code", "known_error": "In our tests on over 100 crystals, our DFT code's and VASP's mean charges of an element differed by 0.01 e in the median, and by about 0.3 e at most, in perchlorates, where our DFT code's match a calculation with all the electrons."}, "notes": ["A Bader charge is not an oxidation state: in a salt it's usually smaller, and in an alloy it also counts how the atoms share the space.", "Our own script averages the atoms' charges, and gives any maximum of the density on a bond between two like atoms of a non-metal or metalloid to those atoms.", "The values leave out spin–orbit coupling.", "The remaining notes are on the crystal's structure and ground state.", "The ground state's moments on uranium are the spins alone, without the orbital moments that spin–orbit coupling brings. The real moments on uranium, and their order, may be quite different, or they may vanish.", "An order of f orbitals can distort a crystal far more here than it really does.", "In our tests on UO₂, CeO₂ and CeF₃, the gap in r²SCAN+U was about 1 to 3 eV too narrow (against the measured gaps in Chen and Kaltsoyannis, J. Phys. Chem. C 126, 11426, 2022; Lukens et al., Chemical Science, 2023; and Itoh et al., Journal of Luminescence, 2009).", "With spin–orbit coupling a gap in r²SCAN+U is usually too narrow, so it needn't be nearer the real one than the gap without.", "r²SCAN+U can choose the wrong magnetic order, or give one to a crystal that really has none."], "caution": "The crystal's structure or ground state is in some doubt; see the notes after the results.", "values": {"mean_charges_e": {"Tl": 0.72, "Hg": 0.03, "U": 2.25, "Br": -0.62}, "mean_basin_volumes_Å3": {"Tl": 33.5, "Hg": 45.3, "U": 20.3, "Br": 41.0}}, "structure": {"cell": {"a": 7.351, "b": 8.03, "c": 8.698, "alpha": 66.78, "beta": 65.7, "gamma": 68.49}, "sites": [["Tl", "1a", 0, 0, 0], ["Tl", "1a", 0.4204, 0.4198, 0.5898], ["Hg", "1a", 0.1807, 0.1389, 0.5351], ["U", "1a", 0.656, 0.6169, 0.0408], ["Br", "1a", 0.0566, 0.6614, 0.8497], ["Br", "1a", 0.2494, 0.6004, 0.235], ["Br", "1a", 0.5121, 0.9684, 0.831], ["Br", "1a", 0.6292, 0.7846, 0.2803], ["Br", "1a", 0.7005, 0.4232, 0.8174], ["Br", "1a", 0.8025, 0.2726, 0.2654]], "relaxed_in": "r²SCAN+U (U = 1 eV on uranium)", "starting_structure": "a calculated one from the Alexandria database"}, "ground_state": {"method": "r²SCAN+U", "program": "our DFT code", "energy_above_hull_meV_per_atom": 69, "magnetic_order": "ferromagnetic", "kind_of_order_is_decided_in_this_method": false}, "notes_on_the_results": {"notes": ["The basins leave out 9% of the cell, where the density is under 0.001 electrons per bohr³.", "The remaining notes are on the crystal's structure and ground state.", "The crystal's relaxation moved far from the starting structure.", "The crystal's relaxation began in space group R3 with 10 atoms in the primitive cell, and didn't keep that symmetry.", "The magnetic order is undecided, since the lowest states are too close to rank with confidence. The spins lie 7.4 Å or more apart and hardly couple, so they would be paramagnetic at all but the lowest temperatures.", "The gap depends on the order: in r²SCAN+U and on the same k-points, another state, with opposed spins and no net moment, has a gap that is 0.08 eV wider."]}, "run_times": {"this_property": ["Our DFT code, r²SCAN+U single point with Bader charges (10 atoms, 100 k-points, spin-polarised): 91 s on 16 vCPUs (Intel Xeon)."]}}